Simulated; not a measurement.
{"formula": "AgAl", "space_group": "R-3m", "property": "electric field gradients and quadrupole couplings", "method": {"name": "r²SCAN", "program": "dft", "known_error": "In our tests on 74 crystals, 83 quadrupole couplings of various elements lay typically 10% from the measured ones, and within 25% four times in five, though small ones can be far off."}, "notes": ["The gradients are for atoms at rest. Vzz is the tensor's principal value of largest size. A coupling is the size of eQVzz/h, for the isotope's tabulated quadrupole moment Q (Stone, IAEA, INDC(NDS)-0833, 2021).", "The remaining notes are on the crystal's structure and ground state.", "A real form can lie above another if it is made at high pressure or temperature. DFT can also misrank two forms, as r²SCAN puts rutile above anatase, and hcp Co above bcc."], "caution": "Some of these results are doubtful; see the notes after them.", "structure": {"cell": {"a": 2.927, "c": 26.747}, "sites": [["Ag", "6c", 0, 0, 0.1223], ["Al", "6c", 0, 0, 0.3748]], "relaxed_in": "r²SCAN", "starting_structure": "a calculated one from the Alexandria database"}, "values": {"sites": {"Ag": {"Vzz_1e21_V_per_m2": -0.57, "asymmetry": 0.0}, "Al": {"Vzz_1e21_V_per_m2": -0.98, "asymmetry": 0.0, "Vzz_axis": "along c", "isotope": "27Al", "quadrupole_coupling_size_MHz": 3.46, "highest_NQR_line_MHz": 1.04}}}, "ground_state": {"method": "r²SCAN", "program": "dft", "energy_above_hull_meV_per_atom": 18, "magnetic_order": "none"}, "notes_on_the_results": {"notes": ["By Löwdin's projections, Al's p orbital along the axis of Vzz holds 0.84 electrons, and the two across it 0.70 each on average. These counts move charge from anions to cations, so they compare only between sites with like neighbours, and to about 0.03 electron. In our tests an imbalance of under 0.2 electron followed the gradient poorly.", "At Ag, a coarser mesh of k-points may change the gradient by up to a quarter, or by 0.04 × 10²¹ V/m² where it is small.", "The remaining notes are on the crystal's structure and ground state.", "Another structure of this formula, one from Alexandria in space group Pmmn, lies 18 meV per atom below the crystal."]}, "run_times": {"this_property": ["r²SCAN single point with electric field gradients (4 atoms, 16,000 k-points): 10 s on 16 vCPUs (Intel Xeon).", "r²SCAN single point with electric field gradients (4 atoms, 6,272 k-points): 12 s on 4 vCPUs (Intel Xeon).", "r²SCAN single point (4 atoms, 3,456 k-points): 11 s on 4 vCPUs (Intel Xeon).", "Together these used 4.2 vCPU-minutes."]}}